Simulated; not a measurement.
{"formula": "RuB", "space_group": "P-6m2", "property": "thermal expansion", "method": {"name": "the quasi-harmonic approximation to first order (Grüneisen's relation), by finite displacements in r²SCAN", "program": "The DFT code for the forces and stresses, with our own scripts for the phonons and their sums", "known_error": "In our test of r²SCAN on 24 metals, mostly elements, the mean coefficient near 300 K was typically 10% from the measured one, and nine in ten were within 27%, while along an axis r²SCAN and PBEsol differed by up to 7 × 10⁻⁶/K in seven metals, and by 17 in a layered one."}, "notes": ["The phonons are frozen waves at 6 special wavevectors, in supercells of up to 8 atoms, with the crystal pulled and pushed by up to 0.8%.", "The modes and the stiffness are kept as at 0 K, so above 300 K a real crystal's coefficient usually rises further than these do.", "The full quasi-harmonic approximation, which lets the crystal soften as it swells and here, as a simplification, takes each frequency as a straight line in the strain, is no surer than the first order.", "In our test, a finer set of wavevectors typically moved the Grüneisen parameter of a group of modes by under 0.1, but by up to 0.4, and its mean frequency by up to 6%.", "The listed modes are at the volume of 0 K, and their Grüneisen parameters are for pressure from all sides. A single mode's is less sure than a group's, above all at a low frequency.", "In a metal the axes are much less sure than their mean.", "Left out are defects, melting and other changes of phase, and any anharmonicity beyond the modes' shift with strain.", "A mean coefficient is over the directions, and at one temperature unless a range is named. The bulk moduli are Reuss's bound. Those at 0 and 300 K are the static lattice's at those temperatures' volumes, so they have only the softening that comes from swelling. The modes are grouped by frequency, and their Grüneisen parameters are weighted by heat capacity. Those, the thermal pressures and any compliances are at the volume of 0 K with zero-point motion, and the mean coefficient is the thermal pressure over three times the modulus there.", "Wavevectors q are in the reciprocal axes of the conventional cell."], "structure": {"cell": {"a": 2.857, "c": 2.845}, "sites": [["Ru", "1a", 0, 0, 0], ["B", "1d", "1/3", "2/3", 0.5]], "relaxed_in": "r²SCAN", "starting_structure": "a calculated one from the Materials Cloud three-dimensional crystals database, as copied in the data set Massive Atomic Diversity"}, "values": {"mean_linear_expansion_at_300_K_1e-6_per_K": 5.3, "expansion_by_axis_at_300_K_1e-6_per_K": {"a": 5.4, "b": 5.4, "c": 5.0}, "thermal_pressure_by_axis_at_300_K_MPa_per_K": {"a": 4.8, "b": 4.8, "c": 5.5}, "compliances_at_0_K_per_TPa": {"S11 + S12": 1.52, "S13": -0.34, "S33": 1.5}, "mean_linear_expansion_by_temperature_1e-6_per_K": {"100 K": 1.6, "200 K": 3.9, "300 K": 5.3, "400 K": 6.0, "500 K": 6.4, "700 K": 6.9, "1000 K": 7.1, "1300 K": 7.3}, "mean_linear_expansion_from_300_to_1000_K_1e-6_per_K": 6.6, "fully_quasi_harmonic_expansion_at_300_K_1e-6_per_K": 5.4, "electrons_part_of_expansion_1e-6_per_K": 0.1, "mean_gruneisen_parameter_at_300_K": 1.62, "mean_frequency_by_half_of_the_modes_cm-1": {"lower": 228, "upper": 544}, "gruneisen_parameter_by_half_of_the_modes": {"lower": 1.5, "upper": 1.8}, "part_of_mean_expansion_by_half_of_the_modes_1e-6_per_K": {"lower": 2.9, "upper": 2.3}, "thermal_pressure_at_300_K_MPa_per_K": 5.0, "zero_point_swelling_percent_of_volume": 0.62, "volume_at_300_K_Å3_per_atom": 10.14, "density_at_300_K_g_per_cm3": 9.16, "static_bulk_modulus_GPa": 321, "bulk_modulus_at_0_K_GPa": 314, "bulk_modulus_at_300_K_GPa": 311, "heat_capacity_at_constant_pressure_at_300_K_J_per_K_mol_atoms": 18.9, "specific_heat_at_300_K_J_per_g_K": 0.338, "electrons_part_of_heat_capacity_J_per_K_mol_atoms": 0.2, "calculated_wavevectors": [{"at": "q = (1/4, 0, 0)", "percent_of_zone": 12.5, "modes_as_cm-1_and_gruneisen_parameter": [[124, 1.0], [130, 1.8], [216, 1.84], [512, 1.8], [520, 2.39], [626, 1.4]]}, {"at": "q = (1/4, 1/4, 0)", "percent_of_zone": 12.5, "modes_as_cm-1_and_gruneisen_parameter": [[179, 1.92], [208, 1.15], [269, 1.77], [487, 1.98], [534, 2.19], [657, 1.26]]}, {"at": "q = (1/4, 0, 1/4)", "percent_of_zone": 25.0, "modes_as_cm-1_and_gruneisen_parameter": [[173, 1.39], [188, 1.23], [265, 1.64], [486, 1.86], [521, 1.88], [617, 1.75]]}, {"at": "q = (1/4, 1/4, 1/4)", "percent_of_zone": 25.0, "modes_as_cm-1_and_gruneisen_parameter": [[237, 1.54], [243, 1.32], [278, 1.56], [499, 1.84], [542, 1.84], [594, 1.72]]}, {"at": "q = (1/4, 0, 1/2)", "percent_of_zone": 12.5, "modes_as_cm-1_and_gruneisen_parameter": [[220, 1.58], [241, 1.59], [296, 1.08], [465, 1.88], [477, 2.01], [649, 1.72]]}, {"at": "q = (1/4, 1/4, 1/2)", "percent_of_zone": 12.5, "modes_as_cm-1_and_gruneisen_parameter": [[258, 1.37], [267, 1.87], [295, 0.83], [498, 1.94], [525, 1.66], [591, 1.95]]}]}, "measured": ["Measured: bulk modulus 261 GPa (powder)."], "ground_state": {"method": "r²SCAN", "program": "dft", "energy_above_hull_meV_per_atom": 0, "magnetic_order": "none"}, "notes_on_the_results": {"notes": ["The wavevectors were chosen by the learned potentials PET-OMAD and PET-MAD, which give 5.5 and 5.0 × 10⁻⁶/K for the mean coefficient at 300 K, on structures that the potentials relaxed and DFT didn't. In our tests such a set typically missed a denser one's mean coefficient by 1%, and one time in ten by 4%, and an axis by three times as much.", "No mode at these wavevectors has a negative Grüneisen parameter.", "In DFT the crystal has no imaginary mode at the wavevectors that were calculated for these numbers, near the volume that zero-point motion gives it. The electrons are smeared by 0.25 eV, which can hide an instability that comes from states near the Fermi level. The crystal is stable throughout the zone in the learned potentials PET-OMAD, PET-MAD and PET-OMat, on structures that the potentials relaxed and DFT didn't.", "A separate calculation of its harmonic spectrum, by frozen waves, found no imaginary mode at its own wavevectors."]}, "run_times": {"this_property": ["The learned potential PET-OMAD, relaxation, and quasi-harmonic phonons in supercells (2-atom unit cell): 26 s on 4 vCPUs (Intel Xeon).", "The learned potential PET-MAD, relaxation, and quasi-harmonic phonons in supercells (2-atom unit cell): 32 s on 4 vCPUs (Intel Xeon).", "The learned potential PET-OMat, relaxation, and quasi-harmonic phonons in supercells (2-atom unit cell): 24 s on 4 vCPUs (Intel Xeon).", "r²SCAN single point, 70 runs: from 10 s (2 atoms, 24×24×24 k-mesh) to 28 s (8 atoms, 360 k-points) on 4 vCPUs, summing to 21 min.", "Together these used 89 vCPU-minutes."]}}